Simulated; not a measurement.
{"formula": "LaMn2Rh3", "space_group": "P6/mmm", "property": "plasma frequency and Fermi velocity", "method": {"name": "r²SCAN", "program": "The DFT code and BoltzTraP2 26.3.1", "known_error": "In our tests on 28 metals, its plasma frequencies missed the measured ones by 13% in the median and were mostly too high, most of all in the magnets Fe and FeSn, at 1.7 and 2.6 times the measured."}, "notes": ["BoltzTraP2 interpolated the bands from 1106 irreducible k-points. The sums over the Fermi surface are at 300 K, without spin–orbit coupling. The plasma frequency is Drude's, unscreened. All electrons are taken to have one mean free path λ, which isn't calculated. Correlations that make electrons heavier are left out.", "These are the figures of the magnetic order that is given, and can change much with that order.", "The remaining notes are on the crystal's structure and ground state.", "r²SCAN can give a metal moments that are too large, or that the real one lacks, and can choose the wrong order.", "r²SCAN's large moments on Mn made several metals' volumes over 5% too large in our tests."], "caution": "The crystal's structure or ground state is in some doubt; see the notes after the results.", "structure": {"cell": {"a": 5.504, "c": 4.021}, "sites": [["La", "1a", 0, 0, 0], ["Mn", "2c", "1/3", "2/3", 0], ["Rh", "3g", 0.5, 0, 0.5]], "relaxed_in": "r²SCAN", "starting_structure": "a calculated one from the Alexandria database"}, "values": {"plasma_frequency_eV": 3.15, "rms_fermi_velocity_1e5_m_per_s": 3.28, "resistivity_times_mean_free_path_1e-16_ohm_m2": 17.9, "lowest_plasma_frequency_eV": 2.74, "highest_plasma_frequency_eV": 3.85, "resistivity_times_mean_free_path_along_best_axis_1e-16_ohm_m2": 12.9, "resistivity_times_mean_free_path_along_worst_axis_1e-16_ohm_m2": 22.3}, "ground_state": {"method": "r²SCAN", "program": "dft", "energy_above_hull_meV_per_atom": 78, "magnetic_order": "antiferromagnetic"}, "notes_on_the_results": {"notes": ["The plasma frequency is 2.74 eV in the ab plane and 3.85 along c, with a root mean square of 3.15. On their own k-mesh, these sums have 0.62 states per eV and atom at the Fermi level.", "The resistivity times λ is 22.3 × 10⁻¹⁶ Ω m² in the ab plane and 12.9 along c, with a harmonic mean of 17.9.", "The remaining notes are on the crystal's structure and ground state.", "In its magnetic order, a distortion shifts atoms by up to 0.02 Å, which is averaged out in the structure that is given."]}, "run_times": {"this_property": ["r²SCAN single point with band energies, 9 runs (12 atoms, 700 k-points, spin-polarised): from 33 s (bands at 71 k-points) to 3.5 min (bands at 368 k-points) on 16 vCPUs, summing to 11 min.", "BoltzTraP2, band interpolation and Boltzmann transport, 4 runs (12 atoms): from 5 s (12 bands, 71 irreducible k-points) to 13 s (14 bands, 1,106 irreducible k-points) on 4 vCPUs (AMD EPYC), summing to 33 s.", "Together these used 2.9 vCPU-hours."]}}